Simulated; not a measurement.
{"formula": "CsBi(CO3)2", "space_group": "C2/c", "property": "refractive index and optical absorption", "method": {"name": "r²SCAN with spin–orbit coupling, by independent particles, with the shift that would give HSE06's gap without the coupling, and without excitons, local fields or phonons", "program": "dft", "known_error": "In our tests it missed 15 measured gaps of compounds of Tl, Pb or Bi by 0.4 eV on average, mostly too low, and eight refractive indices were 4% too high."}, "notes": ["Each transition is smeared by 0.1 eV, which limits how well an onset is placed.", "Local fields, which are strong in a molecule or a molecular ion, would lower the index most along its bonds, and can halve the birefringence, though they hardly changed a carbonate's.", "The remaining notes are on the crystal's structure and ground state.", "With spin–orbit coupling a gap in r²SCAN is usually too narrow, so it needn't be nearer the real one than the gap without."], "caution": "The crystal's structure or ground state is in some doubt; see the notes after the results.", "values": {"refractive_index_at_long_wavelengths": 1.77, "electronic_permittivity": 3.14, "refractive_index_at_589_nm": 1.81, "refractive_index_at_589_nm_by_polarisation": {"at 15° from c": 1.76, "along b": 1.8, "at 37° from a": 1.86}, "birefringence_at_long_wavelengths": 0.097, "birefringence_at_589_nm": 0.102, "abbe_number": 33, "onset_of_direct_absorption_at_1_per_μm_eV": 4.93, "onset_above_band_gap_eV": 0.04, "onset_of_direct_absorption_at_10_per_μm_eV": 5.02, "direct_absorption_at_589_nm_per_μm": 0, "efficiency_of_an_ideal_solar_cell_0.5_μm_thick_by_direct_absorption_percent": 0.0}, "structure": {"cell": {"a": 9.333, "b": 9.734, "c": 7.458, "beta": 111.92}, "sites": [["Cs", "4e", 0, 0.1055, 0.25], ["Bi", "4e", 0, 0.5867, 0.25], ["C", "8f", 0.2145, 0.3853, 0.2504], ["O", "8f", 0.0749, 0.394, 0.1125], ["O", "8f", 0.1918, 0.207, 0.7447], ["O", "8f", 0.2425, 0.4808, 0.3805]], "relaxed_in": "r²SCAN", "starting_structure": "a calculated one from the Alexandria database"}, "ground_state": {"method": "r²SCAN", "program": "dft", "energy_above_hull_meV_per_atom": 12, "magnetic_order": "none"}, "notes_on_the_results": {"notes": ["Every transition is moved up by 1.05 eV, which without the coupling would make the least direct gap 5.83 eV, as in HSE06. The coupling narrows r²SCAN's least direct gap by 0.90 eV, to 3.87 eV, which the shift makes 4.93 eV. It narrows r²SCAN's band gap by 0.87 eV, and the same change turns the 5.76 eV in HSE06 into 4.89 eV.", "All polarisations reach 1 per μm together, at 4.93 eV.", "Up to 12 eV, the mean ε₂, smoothed by 0.1 eV, has peaks of 1.7 at 5.3 eV, 2.4 at 6.1 eV and 3.6 at 8.9 eV.", "Without the coupling, by the same functional and shift, absorption would reach 1 per μm at 5.84 eV, which is 0.08 eV above its band gap of 5.76 eV; the spread between polarisations would be 0.11 eV; the index at 589 nm would be 1.78; the Abbe number would be 40.9; a film's efficiency would be 0.0%.", "The remaining notes are on the crystal's structure and ground state.", "The crystal lies 12 meV per atom above another structure of this formula, one built by analogy with a form of CsGdC₂O₆, in space group P-1.", "Without spin–orbit coupling, a wide gap in r²SCAN of an oxide of Bi is typically within about 10% of the measured edge of absorption."]}, "run_times": {"this_property": ["r²SCAN single point (20 atoms, 36 k-points): 16 s on 4 vCPUs (Intel Xeon).", "HSE06 single point with band energies (20 atoms, 18 k-points, bands at 5 k-points): 20 s on 16 vCPUs (Intel Xeon).", "r²SCAN+SOC single point with band energies (20 atoms, 36 k-points, with a search for the band edges over many further k-points): 20 s on 16 vCPUs (Intel Xeon).", "r²SCAN+SOC single point with independent-particle optics (20 atoms, 45 k-points, 1,215-point k-mesh for the optics, 266 bands): 20 min on 16 vCPUs (Intel Xeon).", "r²SCAN single point with independent-particle optics (20 atoms, 45 k-points, 1,215-point k-mesh for the optics, 133 bands): 45 s on 16 vCPUs (AMD EPYC).", "r²SCAN single point with independent-particle optics (20 atoms, 48 k-points, 133 bands, k·p interpolation between the k-points): 54 s on 4 vCPUs (Intel Xeon).", "Together these used 5.9 vCPU-hours."]}}